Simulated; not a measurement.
{"formula": "Sc8CO3S3", "space_group": "R-3m", "property": "electric field gradients and quadrupole couplings", "method": {"name": "r²SCAN", "program": "dft", "known_error": "In our tests on 74 crystals, 83 quadrupole couplings of various elements lay typically 10% from the measured ones, and within 25% four times in five, though small ones can be far off."}, "notes": ["The gradients are for atoms at rest. Vzz is the tensor's principal value of largest size. A coupling is the size of eQVzz/h, for the isotope's tabulated quadrupole moment Q (Stone, IAEA, INDC(NDS)-0833, 2021). A site's number counts its element's sites in the structure's order."], "caution": "Some of these results are doubtful; see the notes after them.", "values": {"sites": {"Sc1": {"Vzz_1e21_V_per_m2": 0.2, "asymmetry": 0.0, "Vzz_axis": "along c", "isotope": "45Sc", "quadrupole_coupling_size_MHz": 1.08, "highest_NQR_line_MHz": 0.231}, "Sc2": {"Vzz_1e21_V_per_m2": -2.89, "asymmetry": 0.1, "Vzz_axis": "towards a neighbouring C", "isotope": "45Sc", "quadrupole_coupling_size_MHz": 15.4, "highest_NQR_line_MHz": 3.3}, "C": {"Vzz_1e21_V_per_m2": -0.06, "asymmetry": 0.0}, "O": {"Vzz_1e21_V_per_m2": 1.02, "asymmetry": 0.74, "isotope": "17O", "quadrupole_coupling_size_MHz": 0.631, "highest_NQR_line_MHz": 0.174}, "S": {"Vzz_1e21_V_per_m2": 2.51, "asymmetry": 0.97, "isotope": "33S", "quadrupole_coupling_size_MHz": 4.22, "highest_NQR_line_MHz": 2.42}}}, "structure": {"cell": {"a": 6.707, "c": 17.192}, "sites": [["Sc", "6c", 0, 0, 0.2665], ["Sc", "18h", 0.1656, 0.8344, 0.0702], ["C", "3a", 0, 0, 0], ["O", "9e", 0.5, 0, 0], ["S", "9d", 0.5, 0, 0.5]], "relaxed_in": "r²SCAN", "starting_structure": "a calculated one from the Alexandria database"}, "ground_state": {"method": "r²SCAN", "program": "dft", "energy_above_hull_meV_per_atom": 91, "magnetic_order": "none"}, "notes_on_the_results": {"notes": ["At Sc1, a coarser mesh of k-points changes the gradient by 6%.", "At C, O and S, a coarser mesh of k-points may change the gradient by up to a quarter, or by 0.04 × 10²¹ V/m² where it is small.", "Where the asymmetry is near 1, Vzz's sign and axis say little."]}, "run_times": {"this_property": ["r²SCAN single point with electric field gradients, 2 runs (15 atoms): 8 s (432 k-points) and 9 s (1,024 k-points) on 16 vCPUs (AMD EPYC)."]}}